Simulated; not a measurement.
{"formula": "Y2MnCuC", "space_group": "P4/mmm", "property": "magnetocrystalline anisotropy and orbital moments", "method": {"name": "r²SCAN with spin–orbit coupling, in the projected form, by second variation, summed by tetrahedra", "program": "dft", "known_error": "On 20 ferromagnetic metals in our tests, given their measured structures and orders, it had the measured easy direction for 16 and the anisotropy constant within a factor of two for 10, but another order can reverse its sign. r²SCAN has no unique form for spins that can tilt. On 60 random magnets with small cells, in the DFT code but with smearing, older PAW data and coarser k-meshes, the spin–orbit part in its multicollinear form, which we trust less, differed from the projected form's by a median of 21%, and had the other sign for 6. In the projected form, second variation came within 10% of self-consistent runs for 56 of the 58 of those that had both."}, "notes": ["In the calculated order, spins are opposed in all of the Mn–Mn pairs at 3.87 Å and in none at 4.91 Å. The real crystal's pattern can be another.", "The anisotropy is for 0 K, and includes the dipolar energy. We haven't tested the orbital moments against measurements.", "The remaining notes are on the crystal's structure and ground state.", "r²SCAN can give a metal moments that are too large, or that the real one lacks, and can choose the wrong order."], "values": {"anisotropy_constant_MJ_per_m3": -0.16, "anisotropy_energy_meV_per_magnetic_atom": -0.092, "easy_plane_at_right_angles_to": "c", "direction_is_clear_of_the_k_point_error": true, "orbital_moments_μB": {"spins along c": {"Mn": 0.003, "Cu": -0.008}, "spins along a": {"Mn": 0.004, "Cu": -0.003}}}, "structure": {"cell": {"a": 4.913, "c": 3.872}, "sites": [["Y", "2e", 0, 0.5, 0.5], ["Mn", "1a", 0, 0, 0], ["Cu", "1c", 0.5, 0.5, 0], ["C", "1b", 0, 0, 0.5]], "relaxed_in": "r²SCAN", "starting_structure": "a calculated one from the Alexandria database"}, "ground_state": {"method": "r²SCAN", "program": "dft", "energy_above_hull_meV_per_atom": 16, "magnetic_order": "antiferromagnetic"}, "notes_on_the_results": {"notes": ["Spin–orbit coupling is added to the collinear state by second variation. In r²SCAN the spin moments within atomic spheres are Mn ±2.91, Cu ±0.04 μB.", "The spins lie in the plane at right angles to c. Along c they cost 0.092 meV per magnetic atom more, so K = −0.158 MJ/m³, to within about 0.003 from the k-points and how they are summed.", "In meV per magnetic atom, the energy along a less that along c is made of −0.063 from spin–orbit coupling in second variation with smearing, +0.001 from removing the smearing and −0.031 from the dipolar fields between the atoms (without a sample's shape). Half the change in each element's spin–orbit energy is Y +0.096, Mn −0.166, Cu +0.007, C +0.002. That splits what two elements cause together equally between them, and would add up to the first part if second order were exact.", "Orbital moments are means over a site's atoms, projected on orthogonalised (Löwdin) atomic orbitals, in second variation, and positive where parallel to the atom's spin.", "The dipolar part is summed over the spin density of the run without spin–orbit coupling. It leaves out each atom's field on itself, taking an atom to be all the points that lie nearest to it. With touching spheres as the atoms, it would be −0.063 meV per magnetic atom, in place of −0.031.", "In its projected form, r²SCAN sees the spin density only along the direction that is being tested, so a tilt of the spins away from that direction has no exchange field.", "The finest k-mesh has 1,728 points. The directions' energies are summed on it by tetrahedra, which have no smearing but converge more slowly with the k-mesh. The density, the spin and orbital moments and the elements' shares have a Gaussian smearing of 0.1 eV. The PAW data and the cutoff, of 528 eV, are the defaults of the DFT code."]}, "run_times": {"this_property": ["r²SCAN single point (10 atoms, 216 k-points, spin-polarised): 27 s on 4 vCPUs (Intel Xeon).", "NumPy and SciPy, dipolar sum over the spin density: 8 s on 4 vCPUs (Intel Xeon).", "r²SCAN single point with force-theorem magnetic anisotropy, continued from the converged state (10 atoms, 216 k-points, 1,728-point k-mesh for the non-self-consistent bands, spin-polarised): 3.4 min on 4 vCPUs (Intel Xeon).", "Together these used 16 vCPU-minutes."]}}